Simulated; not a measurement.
{"formula": "Pu2BrCl5", "space_group": "Pm", "property": "relaxed structure and formation energy", "method": {"name": "r²SCAN+U (U = 1 eV on Pu)", "program": "dft", "known_error": "On 18 oxides and halides of Np and Pu in our tests, each left out of the fit of its elements' energies, it missed measured formation enthalpies by 0.04 eV per atom on average, but, partly against estimated enthalpies, it put some halides 0.05 to 0.27 too low."}, "notes": ["A learned potential took the relaxation's first steps, and DFT finished it. No distortion of lower symmetry was looked for, except any that an order of spins or orbitals brings, so the crystal may be unstable against one.", "The values with spin–orbit coupling rest on a further run, with no atom moved and the spins started along c. All the others leave it out.", "The hull is built from a list of measured and predicted phases of these elements, in the same method. Most of those were relaxed by a learned potential and then loosely by DFT, which in a few left the potential's cell as it was.", "The energies of the metals with a U, and of O₂, F₂ and Cl₂, each have a shift that is fitted to measured formation enthalpies.", "The density takes Pu's mass number as 244.", "A label such as Pu1 counts that element's sites, in the structure's order.", "The formation energy is relative to Pu's fitted energy, solid Br₂ and Cl₂'s fitted energy.", "Our list of phases has no other structure of this formula, so none was compared.", "The moments on plutonium are the spins alone, without the orbital moment, which opposes the spin and is usually as large or larger. The real moments on plutonium, and their order, may be quite different, or they may vanish. With five 5f electrons plutonium's real moment is about 1 μB at most, and with six it is zero, so a larger spin here doesn't mean a larger real moment.", "Plutonium has no stable isotope, so this crystal is radioactive.", "The formation energy isn't corrected for spin–orbit coupling.", "In our tests on NpO₂ and PuO₂, the gap in r²SCAN+U was 0.9 to 1.4 eV too narrow (against the measured gaps in McCleskey et al., J. Appl. Phys. 113, 013515, 2013).", "With spin–orbit coupling a gap in r²SCAN+U is usually too narrow, so it needn't be nearer the real one than the gap without.", "r²SCAN+U can choose the wrong magnetic order, or give one to a crystal that really has none."], "caution": "Some of these results are doubtful; see the notes after them.", "structure": {"cell": {"a": 7.397, "b": 4.315, "c": 7.5, "beta": 118.4}, "sites": [["Pu", "1a", 0, 0, 0], ["Pu", "1b", 0.3366, 0.5, 0.6684], ["Br", "1a", 0.3919, 0, 0.4142], ["Cl", "1a", 0.0652, 0, 0.6406], ["Cl", "1a", 0.5834, 0, 0.9434], ["Cl", "1b", 0.2709, 0.5, 0.0184], ["Cl", "1b", 0.7657, 0.5, 0.7378], ["Cl", "1b", 0.9802, 0.5, 0.2567]], "relaxed_in": "r²SCAN+U (U = 1 eV on Pu)", "before_relaxation": {"source": "a calculated one from the Open Quantum Materials Database", "space_group": "Pm", "cell": {"a": 7.43, "b": 4.243, "c": 7.548, "beta": 118.74}, "sites": [["Pu", "1a", 0, 0, 0], ["Pu", "1b", 0.3374, 0.5, 0.6716], ["Br", "1a", 0.3869, 0, 0.4154], ["Cl", "1a", 0.0631, 0, 0.6386], ["Cl", "1a", 0.581, 0, 0.9418], ["Cl", "1b", 0.2723, 0.5, 0.0194], ["Cl", "1b", 0.7623, 0.5, 0.7355], ["Cl", "1b", 0.9773, 0.5, 0.2484]]}}, "values": {"formation_energy_eV_per_atom": -2.378, "energy_above_hull_meV_per_atom": 3, "band_gap_eV": 1.62, "gap_is_direct": false, "least_direct_gap_eV": 1.7, "density_g_per_cm3": 5.88, "volume_Å3_per_atom": 26.33, "magnetic_order": "ferromagnetic", "kind_of_order_is_decided_in_this_method": true, "net_moment_μB_per_formula_unit": 10.0, "band_gap_with_spin_orbit_eV": 1.45, "dimensions_of_bonding": 3, "is_polar": true, "nearest_neighbours_Å": {"Pu–Cl": 2.88, "Pu–Br": 3.03}, "neighbours": {"Pu1": "8 Cl at 2.88 to 2.96 Å and 1 Br at 3.08 Å [PuCl₈Br tricapped trigonal prism]", "Pu2": "7 Cl (3 at 2.89, 2 at 2.94 and 2 at 2.96 Å) and 2 Br at 3.03 Å [PuCl₇Br₂ tricapped trigonal prism]", "Br": "3 Pu (2 at 3.03 and 1 at 3.08 Å)", "Cl1, Cl2 and Cl4": "3 Pu at 2.88 to 2.96 Å", "Cl3": "3 Pu (1 at 2.89 and 2 at 2.90 Å)", "Cl5": "3 Pu (2 at 2.94 and 1 at 2.96 Å)"}, "lowest_mixture_of_other_formulas": [{"formula": "PuCl3", "space_group": "P6_3/m", "share_of_atoms": 0.833, "formation_energy_eV_per_atom": -2.461, "structure_is_from": "the Materials Project"}, {"formula": "PuBr3", "space_group": "C2/m", "share_of_atoms": 0.167, "formation_energy_eV_per_atom": -1.983, "structure_is_from": "the Materials Project"}], "energy_above_that_mixture_meV_per_atom": 3}, "notes_on_the_results": {"notes": ["Through its 1 Br and 8 Cl, Pu1 shares faces with 2 Pu, and edges with 6 Pu. Through its 2 Br and 7 Cl, Pu2 shares faces with 2 Pu, and edges with 6 Pu.", "Occupations of the f shells' natural orbitals, out of 1 for each spin, with U = 1 eV on Pu: Pu1, majority 0.99 × 5, 0.05 × 2 and minority 0.03 × 2, 0.02 × 3, 0.01 × 2; Pu2, majority 0.99 × 5, 0.05 × 2 and minority 0.03 × 2, 0.02 × 3, 0.01 × 2. These 5f orbitals are found without spin–orbit coupling, which would mix them, so the real states are combinations of them.", "The electrons with a U may settle in several states, and this is the lowest that a search found in this cell.", "The band gap is indirect, from a point near k = (0.5, 0.15, −0.5) to the zone-boundary point k = (0.5, 0.5, −0.5). Both edges of the gap belong to the majority spin. The least direct gap within one spin lies at a point near k = (0.5, 0.3, −0.5). Here k is in the reciprocal axes of the conventional cell."]}, "run_times": {"relaxation_and_ground_state": ["The learned potential PET-OMat, first guess at the structure, which DFT may not use (8 atoms): 8 s on 4 vCPUs (Intel Xeon).", "r²SCAN+U single point, 15 runs (spin-polarised): from 27 s (8 atoms, 24 k-points, light settings) to 4.0 min (8 atoms, 48 k-points) on 4 vCPUs (Intel Xeon), summing to 16 min.", "r²SCAN+U single point, 9 runs (spin-polarised): from 22 s (16 atoms, 24 k-points, light settings) to 6.4 min (32 atoms, 60 k-points) on 16 vCPUs (Intel Xeon), summing to 15 min.", "r²SCAN+U search for the lowest filling of the orbitals, 2 runs (8 atoms, 12 k-points, spin-polarised, light settings): 28 s to 1.8 min each on 4 vCPUs (Intel Xeon).", "r²SCAN+U relaxation (8 atoms, 48 k-points, spin-polarised, 6 steps): 83 s on 16 vCPUs (Intel Xeon).", "r²SCAN+U single point with band energies, 3 runs (8 atoms, 240 k-points, spin-polarised): from 81 s (bands at 8 k-points) to 1.9 min (bands at 103 k-points) on 16 vCPUs (Intel Xeon), summing to 4.7 min.", "r²SCAN+U single point with band energies (8 atoms, 32 k-points, bands at 18 k-points, spin-polarised): 74 s on 4 vCPUs (Intel Xeon).", "r²SCAN+U+SOC single point with band energies, 2 runs (8 atoms, 32 k-points): 92 s (bands at 18 k-points) and 6.8 min (with a search for the band edges over many further k-points) on 16 vCPUs (Intel Xeon).", "Together these used 9.2 vCPU-hours."]}}